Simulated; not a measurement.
{"formula": "Sn2S3", "space_group": "Pnma", "property": "relaxed structure and ground state", "method": {"name": "PBE+D3", "program": "dft", "in_general": "The crystal is relaxed with density functional theory in a plane-wave PAW code, using PBE+D3, with spin. That is PBE, a GGA functional, with the D3(BJ) correction for dispersion forces. DFT starts from a learned potential's guess (PET-MAD or PET-OMat) where that lies near the starting structure, and from the starting structure too where the guess goes far. A few collinear magnetic orders are tried wherever a moment survives, and the relaxation keeps the starting symmetry unless such an order lowers it. All this is at 0 K, for perfectly ordered crystals, without zero-point energy, spin–orbit coupling or a Hubbard U."}, "values": {"volume_Å3_per_atom": 22.98, "density_g_per_cm3": 4.82, "formation_energy_eV_per_atom": -0.479, "band_gap_eV": 0.45, "least_direct_gap_eV": 0.52, "magnetic_order": "none"}, "structure": {"cell": {"a": 8.788, "b": 3.785, "c": 13.818}, "sites": [["Sn", "4c", 0.0047, 0.25, 0.17], ["Sn", "4c", 0.1682, 0.25, 0.5519], ["S", "4c", 0.0177, 0.25, 0.391], ["S", "4c", 0.1563, 0.25, 0.9921], ["S", "4c", 0.2927, 0.25, 0.7154]], "relaxed_in": "PBE+D3", "starting_structure": "a measured one from the Crystallography Open Database", "before_relaxation": {"space_group": "Pnma", "cell": {"a": 8.878, "b": 3.751, "c": 14.02}, "sites": [["Sn", "4c", 0.0149, 0.25, 0.1694], ["Sn", "4c", 0.1649, 0.25, 0.552], ["S", "4c", 0.0195, 0.25, 0.3936], ["S", "4c", 0.1612, 0.25, 0.9952], ["S", "4c", 0.2863, 0.25, 0.7125]]}}, "measured": ["Measured at an unlisted temperature: a = 8.878 Å, b = 3.751 Å and c = 14.020 Å (Kniep et al., Acta Crystallographica B, 1982; COD 9011236). The relaxed volume is 1.6% smaller. In the measured cell, the relaxed fractional coordinates put every atom within 0.10 Å of its measured place."], "notes_on_the_results": {"notes": ["Relaxed Sn₂S₃: space group Pnma, 20 atoms in the primitive cell, 22.98 Å³ per atom, 4.82 g/cm³", "Neighbours: Sn1 has 6 S at 2.67 to 3.26 Å [2 more S at 3.59 Å]. Sn2 has 6 S at 2.51 to 2.62 Å [SnS₆ octahedron, angles 87 to 94°]. S1 has 4 Sn (1 at 2.59, 2 at 2.62 and 1 at 3.06 Å). S2 has 5 Sn (2 at 2.58, 1 at 2.80 and 2 at 3.26 Å). S3 has 3 Sn (1 at 2.51 and 2 at 2.67 Å). The shortest Sn–Sn distance is 3.78 Å.", "Formation energy: −0.479 eV per atom, from white Sn (space group I4_1/amd; PBE+D3 puts this form 49 meV per atom lower than grey Sn) and orthorhombic S₈ (space group Fddd).", "Magnetism: no moments survive from a start with parallel spins.", "Band gap (PBE+D3): 0.45 eV, indirect, from a point near k = (0.12, 0.02, 0.02) to the zone-boundary point k = (0, 0.5, 0.5). The least direct gap is 0.52 eV, at a point near k = (0.01, 0, 0.4). Here k is in the reciprocal axes of the conventional cell."]}, "run_times": {"this_calculation": ["PBE+D3 single point (20 atoms, 20 k-points, spin-polarised): 32 s on 4 vCPUs (Intel Xeon).", "PBE+D3 relaxation, 2 runs (20 atoms): 11 s (42 k-points, 10 steps) and 11 s (84 k-points, 2 steps) on 16 vCPUs.", "PBE+D3 single point with band energies, 2 runs (20 atoms, 48 k-points): 7 s (bands at 38 k-points) and 37 s (bands at 88 k-points) on 16 vCPUs.", "PBE+D3 single point with band energies, 2 runs (20 atoms, 48 k-points): 17 s (bands at 5 k-points) and 27 s (bands at 32 k-points) on 4 vCPUs (Intel Xeon).", "s-dftd3, D3 dispersion energies at several volumes (20 atoms): 1 s on 4 vCPUs (Intel Xeon).", "Together these used 23 vCPU-minutes."]}}